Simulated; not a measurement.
{"formula": "Ca2Fe2Ni15", "space_group": "R-3m", "property": "orbital make-up of the electronic states", "method": {"name": "r²SCAN, with Löwdin's projections of the states", "program": "our DFT code", "known_error": "In our tests on 61 crystals, our DFT code and VASP agreed within 0.05 eV on a centre and 1 point on a share nine times in ten, but another choice of orbitals often changes a share by 10 to 60% of itself, and typically moves a centre by 0.1 eV, or by 0.3 for an early metal's d and 0.7 for a metal's p."}, "notes": ["Our DFT code projects the states on free atoms' orbitals, made orthogonal by Löwdin's method, and our own script averages over energy, so counts and shares are approximate.", "A shell's centre is the mean energy of the middle 80% of its filled states, over all its element's atoms, and its marks are the means around their 10% and 90% points. Its count includes its share of the bonds, so a formally empty shell has one too.", "Energies are from the Fermi level, and states are counted down to −12 eV. A shell may have gaps between its marks, so its centre is a mean and needn't be a level. Weight in a distant band can pull a mark far out, and the centre too.", "Densities of states are of both spins, and are converged to about 5%, except beside narrow peaks and in dips. Those at the Fermi level are averaged over about 0.1 eV, so beside a steep edge they take in its tail.", "The rest of the states lies in shells that aren't named, such as most elements' outer s, or in no orbital, as between the atoms. Most metals' empty p shells aren't projected on, so their neighbours' counts and shares take in part of that weight.", "The empty d shell of Ca is projected on for the shares, and not for the counts.", "The d shell of Ca is wide enough to take in part of the neighbours' states, so its weight at the Fermi level can be too high.", "The remaining notes are on the crystal's structure and ground state.", "r²SCAN puts the magnetic metals Cr, Fe and Co too low in energy beside many of their compounds, so one that has been made can seem unstable, most of all where that element is among its competing phases.", "r²SCAN can give a metal moments that are too large, or that the real one lacks, and can choose the wrong order."], "values": {"filled_shells": {"Fe 3d": {"electrons_per_atom": 6.6, "centre_eV": -3.32, "lower_mark_eV": -5.1, "upper_mark_eV": -1.1}, "Ni 3d": {"electrons_per_atom": 8.9, "centre_eV": -2.14, "lower_mark_eV": -3.9, "upper_mark_eV": -0.7}}, "states_at_the_fermi_level_per_eV_per_atom": 0.86, "mean_states_per_eV_per_atom_in_ranges_from_the_fermi_level": {"−1.5 to 0 eV": 1.77, "−0.3 to 0 eV": 0.87, "0 to 0.3 eV": 0.86, "0 to 1.5 eV": 0.69}, "shares_at_the_fermi_level_percent": {"Ni 3d": 79, "Fe 3d": 8, "Ca 3d": 2, "the rest": 12}, "states_at_the_fermi_level_per_eV_per_atom_of_its_element": {"Ca 3d": 0.16, "Fe 3d": 0.61, "Ni 3d": 0.86}}, "structure": {"cell": {"a": 8.271, "c": 12.027}, "sites": [["Ca", "6c", 0, 0, 0.3456], ["Fe", "6c", 0, 0, 0.0954], ["Ni", "9d", 0.5, 0, 0.5], ["Ni", "18f", 0.2932, 0, 0], ["Ni", "18h", 0.1638, 0.8362, 0.1775]], "relaxed_in": "r²SCAN", "starting_structure": "a calculated one from the Alexandria database"}, "ground_state": {"method": "r²SCAN", "program": "our DFT code", "energy_above_hull_meV_per_atom": 38, "magnetic_order": "ferromagnetic"}, "notes_on_the_results": {"notes": ["Within 1.5 eV of the Fermi level the density of states, per eV and atom and averaged over about 0.1 eV, is highest (2.55) at −1.30 eV. Within 1.5 eV of the Fermi level it is lowest (0.49) at the upper end of that range."]}, "run_times": {"this_property": ["Our DFT code, r²SCAN single point with density of states, 2 runs (19 atoms, 6×6×6 k-mesh, 11×11×11 k-mesh for the density of states, spin-polarised): 2.7 to 2.9 min each on 16 vCPUs (Intel Xeon).", "Of these, the runs added for the analysis of the shells (methods run: r²SCAN) used 44 vCPU-minutes.", "Of these, the runs added for the analysis of the Fermi level (methods run: r²SCAN) used 46 vCPU-minutes.", "A calculation may also rest on runs that weren't added for it."]}}